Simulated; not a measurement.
{"formula": "PdTeSe", "space_group": "P3m1", "property": "band gap", "method": {"name": "HSE06, without phonons or spin–orbit coupling, but for the values that name the coupling", "program": "dft", "known_error": "In our tests HSE06 closed several narrow gaps, of up to 0.3 eV, and an optical one of 0.75 eV. A zero can also be false where the real crystal has a lower symmetry."}, "notes": ["The calculation keeps the crystal's symmetry, so it could miss a gap that needs orbitals or charges to order, or atoms to pair."], "values": {"band_gap_eV": 0.0, "band_gap_with_spin_orbit_eV": 0.0}, "structure": {"cell": {"a": 3.908, "c": 4.984}, "sites": [["Pd", "1a", 0, 0, 0], ["Te", "1b", "1/3", "2/3", 0.2824], ["Se", "1c", "2/3", "1/3", 0.746]], "relaxed_in": "r²SCAN+rVV10", "starting_structure": "a calculated one from the Materials Project"}, "ground_state": {"method": "r²SCAN+rVV10", "program": "dft", "energy_above_hull_meV_per_atom": 0, "band_gap_eV": 0.0, "band_gap_with_spin_orbit_eV": 0.0, "magnetic_order": "none"}, "notes_on_the_results": {"notes": ["When HSE06 is made self-consistent with spin–orbit coupling, there is still no gap."]}, "run_times": {"this_property": ["HSE06 single point with band energies (3 atoms, 288 k-points, bands at 6 k-points): 24 s on 16 vCPUs (AMD EPYC).", "HSE06 single point (3 atoms, 288 k-points): 13 s on 16 vCPUs (AMD EPYC).", "r²SCAN+SOC single point with band energies (3 atoms, 525 k-points, with a search for the band edges over many further k-points): 19 s on 4 vCPUs (AMD EPYC).", "HSE06+SOC single point with band energies (3 atoms, 288 k-points, bands at 2 k-points): 3.2 min on 16 vCPUs (AMD EPYC).", "r²SCAN single point, 2 runs (3 atoms): 4 s (144 k-points) and 23 s (3,888 k-points) on 4 vCPUs (AMD EPYC).", "r²SCAN single point with band energies (3 atoms, 800 k-points, bands at 406 k-points): 16 s on 4 vCPUs (AMD EPYC).", "Together these used 65 vCPU-minutes."]}}